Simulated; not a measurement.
{"formula": "CdZn4S5", "space_group": "P3m1", "property": "point defect", "of": {"defect": "Zn on Cd's site", "site": ["Cd", "1a", 0, 0, 0]}, "method": {"name": "r²SCAN supercell at one k-point, searched from several starting structures in PBEsol, corrected for its size, and set against HSE06's band edges", "program": "VASP 6.6.1, with our DFT code for the band edges and the permittivity, and pydefect 0.10.1 for the correction"}, "notes": ["The remaining notes are on the crystal's structure and ground state.", "The gap in r²SCAN is typically 20 to 30% too narrow, by our tests."], "caution": "Some of these results are doubtful; see the notes after them.", "values": {"host_band_gap_eV": 2.56, "stable_charges": [0], "transition_levels": [], "formation_energy_with_fermi_level_at_valence_band_top_eV": {"+1": 0.01, "0": -0.25}, "formation_energy_with_fermi_level_in_mid_gap_eV": -0.25, "growth_for_these_energies": {"favours_the_defect": "most", "chemical_potentials_from_elements_at_0_K_eV": {"Zn": -0.34, "Cd": 0.0}, "in_equilibrium_with": ["the phases into which the crystal would decompose, in its place", "solid CdS from the Materials Project", "solid ZnS from the Materials Project"]}}, "structure": {"cell": {"a": 3.864, "c": 31.972}, "sites": [["Cd", "1a", 0, 0, 0], ["Cd", "1a", 0, 0, 0.2094], ["Zn", "1a", 0, 0, 0.4092], ["Zn", "1a", 0, 0, 0.6029], ["Zn", "1a", 0, 0, 0.7966], ["Zn", "1b", "1/3", "2/3", 0.1027], ["Zn", "1b", "1/3", "2/3", 0.3123], ["Zn", "1b", "1/3", "2/3", 0.506], ["Zn", "1b", "1/3", "2/3", 0.6998], ["Zn", "1b", "1/3", "2/3", 0.8932], ["S", "1a", 0, 0, 0.0791], ["S", "1a", 0, 0, 0.2885], ["S", "1a", 0, 0, 0.4822], ["S", "1a", 0, 0, 0.676], ["S", "1a", 0, 0, 0.8697], ["S", "1b", "1/3", "2/3", 0.1754], ["S", "1b", "1/3", "2/3", 0.3854], ["S", "1b", "1/3", "2/3", 0.5791], ["S", "1b", "1/3", "2/3", 0.7728], ["S", "1b", "1/3", "2/3", 0.9659]], "relaxed_in": "r²SCAN", "starting_structure": "a calculated one from the Materials Project"}, "ground_state": {"method": "r²SCAN", "program": "our DFT code", "energy_above_hull_meV_per_atom": 23, "magnetic_order": "none"}, "notes_on_the_results": {"notes": ["Its formation energy is below zero at every Fermi level, so either the crystal takes up this defect in bulk, or a competing phase that would limit it isn't listed.", "Charges from +2 to −2 were calculated, in a supercell of 180 atoms whose images lie 11.6 Å apart. There, at one mean-value k-point, away from Γ, VASP relaxed 17 defect structures with PBEsol, and then, with r²SCAN, the best at each charge that the defect held. A relaxation stops, often at its first step in the second functional, once it is predicted to gain under 4 meV more in the first or 8 meV in the second, and that gain is counted. One that runs out of steps may have up to 50 meV left. The size correction (after Kumagai and Oba) uses a static permittivity of 8.5 to 8.8 by axis. Of two sites it is on the one that is lowest at a charge of 0, by 0.00 eV in PBEsol. Its other charges were started only there, and on another site its levels may differ.", "Aligned by the mean electrostatic potential, HSE06's valence-band top lies 0.41 eV below r²SCAN's, and its conduction-band bottom 0.21 eV above r²SCAN's, whose gap is 1.95 eV with the supercell's settings. Unless it is said below, a deep level stays put while those edges move, so its depth changes by that edge's shift.", "The defect is neutral at every Fermi level, with no level in the gap. No positive state was found to be stable in the gap (though the crossing (+1/0) lies only 0.26 eV inside the valence band).", "At a charge of 0, it has 4 S at 2.30 to 2.40 Å, where Cd had 4 S at 2.48 to 2.53 Å.", "These energies put the crystal 23 meV per atom above its competing phases of other formulas, which is within the functional's error, so it is taken as level with them, which narrows the chemical potentials' range or fixes them.", "With the Fermi level at the valence-band top, the formation energy is 0.82 eV at a charge of +2. By these runs that charge is never stable, and in a larger cell the defect may not keep it.", "At a charge of +1, where it isn't stable, the last carriers may be the band's own, which only so small a cell holds near the defect. An electron that might trap itself beside it wasn't sought. Only the nearest neighbours are listed, so longer bonds may be left out. HSE06 often makes so wide a gap too narrow, by a few tenths of an eV or, in the widest, by over 2 eV, so levels may lie further from one edge or both than is given, and one just inside the true gap may be missed. The edges' error also passes into the formation energies of charged states, and of those with a shallow or localised carrier."], "on_the_method": {"known_error": "This sort of defect wasn't checked systematically, but donors' levels deeper than 0.1 eV were 0.4 eV from measured ones on average, and anion vacancies' 0.6 eV; formation energies were 0.5 eV off for Schottky and Frenkel pairs, nearly all in halides, and a like calculation of neutral oxygen vacancies was 0.8 eV off."}}, "run_times": {"this_property": ["Our DFT code, r²SCAN single point (20 atoms, 36 k-points): 11 s on 4 vCPUs (Intel Xeon 6975P-C).", "Our DFT code, HSE06 single point (20 atoms, 36 k-points): 73 s on 16 vCPUs (AMD EPYC).", "Our DFT code, r²SCAN single point with band energies (20 atoms, 64 k-points, bands at 4 k-points): 19 s on 4 vCPUs (AMD EPYC).", "Our DFT code, r²SCAN DFPT Γ-point phonons, permittivity and Born charges with their ground state (20 atoms, 49 k-points, further k-points of its own for the field's response): 2.2 min on 16 vCPUs (AMD EPYC).", "pydefect, finite-size charge corrections, 17 runs: 3 to 6 s each on 4 vCPUs, summing to 65 s.", "Its runs, timed or not, include those on the perfect crystal, and any on an element, but not those behind its hull of competing phases."]}}